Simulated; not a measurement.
{"fragment": "Ti(CH3CH(CH3)O)3", "formula": "TiC9H21O3", "face": "TiN(100)", "about": "Part of a network of reactions for the thermal atomic layer deposition of TiN on itself. The slab was cut from the crystal at rev-vdW-DF2's lattice (a = 4.230 Å), and is 6.4 Å thick, with its lowest 50% of atoms held and N and Ti outermost. In rev-vdW-DF2 it had the lowest surface energy of 6 endings with the film's own formula, of 6 low-index faces that aren't polar, each in its smallest cell. In rev-vdW-DF2's tests of this slab with Cl, CO and an adatom, a finer k-mesh than the energies' moved an energy of adsorption by up to 0.03 eV (1.4%), a wider cell (where the site was the same) by 0.010 eV (0.5%), and more held layers by 0.12 eV (6.2%), where the percentages are of those energies' mean size. Its low work function can bring the program's warning of density in the vacuum, but 7.5 Å more vacuum moved the energies of NH₃, NH₂ and Br by under 0.001 eV (0.1% of their binding). Vibrations are taken on a rigid slab, so by the reduced mass the stretch of a bond to one of its N, other than H's, can be a quarter or more too low.", "method": "Plane-wave PAW DFT. rev-vdW-DF2 made the structures and vibrations, from starts that learned potentials proposed, and r²SCAN+rVV10, optB88-vdW and RPBE are single points on those structures. optB88-vdW is close kin to rev-vdW-DF2, so their agreement shows little, and RPBE has no dispersion, so it binds large fragments too weakly. A star marks what is adsorbed. Each fragment is alone in its cell on a clean face, where a film that grows is crowded and rough. Energies are electronic, with no zero-point energy unless they say so. The slab is Ti60N60, with its lowest 60 atoms held, in a cell of 1.34 nm² by 25 Å, with a dipole correction. Its k-mesh is 2×2 shifted for structures and 2×2 shifted for energies, which are extrapolated from a Gaussian smearing of 0.2 eV. Each energy had a search for lower electronic states. rev-vdW-DF2's also tested for a magnet, and the other methods have spin only where it found one. Free molecules and solids were relaxed in rev-vdW-DF2 too, in cells and meshes of their own, and each method has one cutoff for them and the slab. Atoms count as bonded within 1.22 times the sum of their covalent radii plus 0.1 Å, and hollows of different stacking aren't told apart. Wavenumbers are with the slab held still, so by the reduced mass the stretch of a bond to one of its atoms is too low, by up to about half where that atom is much the lighter.", "search": "The learned potential PET-MAD relaxed 112 starts, which were made by docking it at random sites. It then tried 96 changes to the lowest. Another learned potential relaxed 144 more starts. DFT relaxed 6 of the proposed structures. Its state came from none of those searches' starts, but from a second search or a saddle's descent.", "known_errors": ["Against 9 binding energies of H, O and small molecules on Ru, Rh and Ir, derived from measurements, the mean absolute error was 0.33 eV (29% of the mean size) in rev-vdW-DF2, 0.49 (43%) in r²SCAN+rVV10, 0.33 (29%) in optB88-vdW and 0.29 (25%) in RPBE. In rev-vdW-DF2, all of them were too strong. RPBE's error is mostly that of NH₃ and two alkanes, which it binds too weakly or not at all. In rev-vdW-DF2, 7 differences between them of over 0.2 eV (0.61 on average) were 25% off, and 100% had the right sign. So rev-vdW-DF2 missed our pass mark (0.2 eV and 25%, with differences under 50% off and 85% right in sign). Trends between faces are barely tested. No measured case had a halogen, a precursor or a large ligand, or was on Mo or a compound.", "In all 26 whole reactions that were checked against tabulated enthalpies (of metal halides, carbonyls and RuO₄), all four methods put the way from the gaseous precursor to the film too far uphill, by a mean 1.6 to 1.9 eV a molecule (47% to 57% of the mean size). Their spread doesn't show this error, and how it's shared among the steps is unknown.", "A random 75 early fragments were searched again, about three times as hard and from another seed. In rev-vdW-DF2 that found a state over 0.1 eV lower (3% of a mean formation energy) in 6 of them, by at most 0.8 eV. The larger ones among them had had about 50 to 65 starts on PET-MAD, where later ones have 112."], "formation_energy_eV": {"reaction": "Ti(solid) + 9 CH4(g) + 3 H2O(g) → Ti(CH3CH(CH3)O)3* + 10.5 H2(g)", "rev-vdW-DF2": 0.75, "r²SCAN+rVV10": 1.08, "optB88-vdW": 0.15, "RPBE": 4.65, "range": "4.50 eV, 271% of their mean size (0.93 eV without RPBE)", "signs": "agree"}, "in_rev-vdW-DF2": {"bonded": "Ti to 1 N and 4 Ti; O to 1 Ti (×2)", "bonds_to_the_slab_Å": {"Ti1–N(s)": [1.96], "Ti1–Ti(s)": [2.87, 2.88, 3.22, 3.22], "O23–Ti(s)": [2.13], "O34–Ti(s)": [2.13]}, "own_bonds_Å": {"C2–C6": 1.52, "C6–C8": 1.52, "Ti1–O12": 1.81, "C6–O12": 1.42, "C13–C17": 1.52, "C17–C19": 1.52, "Ti1–O23": 1.92, "C17–O23": 1.43, "C24–C28": 1.52, "C28–C30": 1.52, "Ti1–O34": 1.92, "C28–O34": 1.43}, "bader_charge_e": -0.05, "bader_charges_e": {"Ti1": 1.88, "C2": 0.03, "C6": 0.52, "C8": 0.02, "O12": -1.15, "C13": 0.02, "C17": 0.53, "C19": 0.03, "O23": -1.17, "C24": 0.02, "C28": 0.53, "C30": 0.03, "O34": -1.17}, "work_function_eV": {"clean": 3.18, "with_it": 2.66}, "d_band_centre_of_the_bonded_atoms_when_clean_eV": 0.79, "largest_move_of_a_slab_atom_Å": 0.16, "wavenumbers_cm-1": "21 28 36 43 46 51 63 73 79 99 106 133 140 148 164 184 191 218 222 235 253 267 274 288 340 350 352 404 405 429 439 498 501 512 517 589 830 831 843 888 890 900 911 912 914 944 950 989 1097 1103 1110 1117 1118 1120 1143 1145 1147 1294 1297 1305 1305 1308 1323 1337 1340 1342 1358 1359 1360 1414 1421 1421 1423 1427 1430 1434 1436 1439 1443 1445 1453 2831 2833 2870 2926 2927 2928 2931 2934 2937 2994 2994 2996 2998 2999 3001 3007 3009 3009 3013 3018 3019", "poses_and_their_eV_above_it_on_the_structures_mesh": [["Ti to 1 N and 4 Ti; O to 1 Ti (×2)", 0.0], ["Ti to 1 N and 4 Ti; O to 1 Ti (×3)", 0.01], ["Ti to 1 N and 4 Ti; O to 1 Ti (×3)", 0.03], ["Ti to 1 N and 4 Ti; O to 1 Ti (×2)", 0.03]], "structure_Å": "Ti1 0.00 0.00 2.03; C2 0.16 3.26 4.53; H3 -0.09 4.30 4.79; H4 1.21 3.23 4.22; H5 0.03 2.63 5.42; C6 -0.75 2.78 3.40; H7 -0.58 3.42 2.50; C8 -2.22 2.84 3.76; H9 -2.53 3.87 3.98; H10 -2.43 2.21 4.64; H11 -2.84 2.47 2.92; O12 -0.39 1.45 3.05; C13 2.66 0.01 4.21; H14 3.50 -0.09 4.91; H15 2.63 1.05 3.85; H16 1.73 -0.19 4.76; C17 2.82 -0.95 3.04; H18 3.76 -0.71 2.51; C19 2.86 -2.40 3.47; H20 1.93 -2.68 3.99; H21 3.71 -2.58 4.16; H22 2.99 -3.06 2.60; O23 1.76 -0.76 2.10; C24 -2.45 -1.21 4.15; H25 -1.56 -0.90 4.72; H26 -2.92 -0.30 3.74; H27 -3.15 -1.69 4.84; C28 -2.06 -2.15 3.02; H29 -2.98 -2.42 2.46; C30 -1.41 -3.43 3.52; H31 -0.49 -3.21 4.08; H32 -2.10 -3.99 4.17; H33 -1.15 -4.09 2.67; O34 -1.19 -1.50 2.10; Ti(s) 1.08 2.13 -0.14; Ti(s) 1.82 -0.88 -0.03; Ti(s) -1.93 1.37 -0.14; Ti(s) -1.17 -1.62 -0.03; N(s) -0.05 0.25 0.08"}, "run_times": ["a search for a fragment's poses with the learned potential PET-MAD (154 atoms): 1,753 s on 16 vCPUs (Intel Xeon).", "relaxations with a learned potential, and not DFT (154 atoms): 43 s on one shared H100.", "rev-vdW-DF2 relaxation of a slab, 7 runs (120 to 154 atoms): 53 to 1,629 s each on 16 vCPUs (AMD EPYC, Intel Xeon).", "rev-vdW-DF2 single point on a slab, with a search for lower electronic states, 4 runs (120 to 154 atoms): 85 to 949 s each on 16 vCPUs (AMD EPYC, Intel Xeon).", "r²SCAN+rVV10 single point on a slab, with a search for lower electronic states, 2 runs (120 to 154 atoms): 211 to 297 s each on 16 vCPUs (AMD EPYC, Intel Xeon).", "optB88-vdW single point on a slab, with a search for lower electronic states, 2 runs (120 to 154 atoms): 63 to 88 s each on 16 vCPUs (AMD EPYC, Intel Xeon).", "RPBE single point on a slab, with a search for lower electronic states, 2 runs (120 to 154 atoms): 45 to 77 s each on 16 vCPUs (AMD EPYC, Intel Xeon).", "rev-vdW-DF2 force constants of an adsorbate by finite differences in the DFT code, 6 runs (154 atoms): 1,139 to 2,725 s each on 16 vCPUs (Intel Xeon)."]}